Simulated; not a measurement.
{"formula": "NaBiSeS", "space_group": "R3m", "property": "effective masses", "method": {"name": "r²SCAN+rVV10 without spin–orbit coupling or phonons, as the bare bands' conductivity masses, averaged over each edge's carriers at 300 K", "program": "The DFT code and BoltzTraP2 26.3.1", "known_error": "Without spin–orbit coupling, masses in compounds of Tl, Pb, Bi, Po or At can be far off, and in our tests on two lead chalcogenides were about four times the measured ones or more."}, "notes": ["A carrier's mass is the harmonic mean over directions.", "The distance to the next band is the least at one k-point, among the states within 0.1 eV of the edge.", "Spin–orbit coupling on its heavy atoms can change the masses markedly.", "Coordinates of k are in the reciprocal axes of the conventional cell.", "The remaining notes are on the crystal's structure and ground state.", "Without spin–orbit coupling, the gap in r²SCAN+rVV10 of a compound of Pb, Bi or Po can be far wider than the real one, as it is in PbTe and Bi₂Te₃.", "With spin–orbit coupling a gap in r²SCAN+rVV10 is usually too narrow, so it needn't be nearer the real one than the gap without."], "values": {"electron_mass_mₑ": 0.24, "electron_masses_by_direction_mₑ": {"in the ab plane": 0.17, "along c": 1.8}, "electron_density_of_states_mass_mₑ": 0.35, "effective_density_of_conduction_states_at_300_K_per_cm3": 5.3e+18, "conduction_bottom_at": "zone-boundary point k = (0, 0, 1.5)", "distance_to_the_next_conduction_band_eV": 1.24, "hole_mass_mₑ": 1.1, "hole_masses_by_direction_mₑ": {"in the ab plane": 0.9, "along c": 1.9}, "hole_density_of_states_mass_mₑ": 7.0, "effective_density_of_valence_states_at_300_K_per_cm3": 4.7e+20, "valence_top_at": "near k = (0.08, 0.04, 1.5)", "distance_to_the_next_valence_band_eV": 0.52}, "structure": {"cell": {"a": 4.1, "c": 20.529}, "sites": [["Na", "3a", 0, 0, 0], ["Bi", "3a", 0, 0, 0.4922], ["Se", "3a", 0, 0, 0.2425], ["S", "3a", 0, 0, 0.7479]], "relaxed_in": "r²SCAN+rVV10", "starting_structure": "a calculated one from the Open Quantum Materials Database"}, "ground_state": {"method": "r²SCAN+rVV10", "program": "dft", "energy_above_hull_meV_per_atom": 3, "magnetic_order": "none"}, "run_times": {"this_property": ["r²SCAN+rVV10 single point with band energies, 7 runs (4 atoms, 108 k-points): from 6 s (bands at 1 k-point) to 22 s (bands at 320 k-points) on 4 vCPUs (Intel Xeon), summing to 1.8 min.", "BoltzTraP2, band interpolation and Boltzmann transport (4 atoms, 2 bands, 813 irreducible k-points): 39 s on 4 vCPUs (AMD EPYC).", "Together these used 9.7 vCPU-minutes."]}}